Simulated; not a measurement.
{"formula": "CrB", "space_group": "Cmcm", "property": "relaxed structure and ground state", "method": {"name": "vdW-DF-cx", "program": "VASP 6.6.1", "in_general": "The crystal is relaxed with density functional theory in VASP, a plane-wave PAW code, using vdW-DF-cx, a nonlocal van der Waals functional, with spin. DFT starts from a learned potential's guess (PET-MAD or PET-OMat) where that lies near the starting structure, and from the starting structure too where the guess goes far. A few collinear magnetic orders are tried wherever a moment survives, and the relaxation keeps the starting symmetry unless such an order lowers it. All this is at 0 K, for perfectly ordered crystals, without zero-point energy, spin–orbit coupling or a Hubbard U. VASP gives the energies, forces and stresses, and our own optimiser moves the atoms and the cell, with the stress corrected for the finite cutoff."}, "values": {"volume_Å3_per_atom": 8.22, "density_g_per_cm3": 6.34, "formation_energy_eV_per_atom": -0.549, "band_gap_eV": 0.0, "magnetic_order": "none"}, "structure": {"cell": {"a": 2.905, "b": 7.799, "c": 2.903}, "sites": [["Cr", "4c", 0, 0.1459, 0.25], ["B", "4c", 0, 0.4346, 0.25]], "relaxed_in": "vdW-DF-cx", "starting_structure": "a measured one from the Crystallography Open Database", "before_relaxation": {"space_group": "Cmcm", "cell": {"a": 2.969, "b": 7.858, "c": 2.932}, "sites": [["Cr", "4c", 0, 0.1445, 0.25], ["B", "4c", 0, 0.435, 0.25]]}}, "measured": ["Measured at an unlisted temperature: a = 2.969 Å, b = 7.858 Å and c = 2.932 Å (Wyckoff, Crystal Structures, volume 1, 1963; COD 9008948). The relaxed volume is 3.9% smaller. In the measured cell, the relaxed fractional coordinates put every atom within 0.02 Å of its measured place."], "notes_on_the_results": {"notes": ["Relaxed CrB: space group Cmcm, 4 atoms in the primitive cell, 8.22 Å³ per atom, 6.34 g/cm³", "Neighbours: Cr has 7 B (4 at 2.15, 2 at 2.20 and 1 at 2.25 Å) and 10 Cr at 2.62 to 2.91 Å. B has 2 B at 1.77 Å (110° apart) and 7 Cr (4 at 2.15, 2 at 2.20 and 1 at 2.25 Å).", "Formation energy: −0.549 eV per atom, from antiferromagnetic bcc Cr (space group Im-3m) and α-rhombohedral B (space group R-3m).", "Magnetism: no moments. No lower state came from starting with parallel or opposed spins.", "Band gap (vdW-DF-cx): none, so it is a metal. The density of states at the Fermi level, averaged over about 0.1 eV, is 0.68 per eV per atom."]}, "run_times": {"this_calculation": ["VASP, vdW-DF-cx single point, 21 runs (light settings): from 13 s (4 atoms, 672 k-points) to 3.7 min (8 atoms, 378 k-points, spin-polarised) on 16 vCPUs, summing to 24 min.", "The learned potential PET-OMat, finite-difference Hessian to precondition DFT's relaxation, 2 runs (4 atoms): 7 s each on 4 vCPUs (Intel Xeon).", "VASP, vdW-DF-cx relaxation, 2 runs (4 atoms, 3 steps): 68 s (576 k-points) and 2.7 min (3,234 k-points) on 16 vCPUs.", "VASP, vdW-DF-cx single point with band energies (4 atoms, 1,350 k-points, bands at 550 k-points): 53 s on 16 vCPUs (AMD EPYC).", "Together these used 7.8 vCPU-hours."]}}